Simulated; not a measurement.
{"material": "amorphous SiO₂/largely crystalline HfO₂ with an oxide layer of 50% Tc and 50% Yb", "family": "dipole layers between amorphous silica and largely crystalline hafnia", "design": {"dopant": "Tc", "codopant": "Yb", "share": 50}, "added_cations_1e14_per_cm2": {"Tc": 3.63, "Yb": 3.63}, "method": "Learned potentials made this structure. NEP89 quenched the two films, and PET-MAD relaxed them, and then, with every mass set to 25 u, melted the middle of the stack at 5000 K, held it at 3200 K for 4.5 ps, cooled it to 1400 K in 9 ps and then to 100 K, and relaxed it. r²SCAN in VASP at 420 eV (PAW, Γ point, dipole correction) then relaxed it for up to 12 steps, towards 0.12 eV/Å. Atoms tagged 0 stayed where the potentials put them, and those tagged 2 moved as one body. A threshold shift is the vacuum step of a blank, which is the same stack with a layer of HfO₂, less this stack's. The learned potential is poor for open 4f shells, so it melted Lu in place of Yb, and only the DFT relaxation tells the two apart. There Yb is trivalent, with its 4f electrons held in the core, so their levels are left out of the gap. In trials with Tc alone, no chain of bonds joined the silica to the hafnia in 8 of 11 cells. The shift of such a cell is that of two separate faces with the oxide between them, and not of a bonded gate stack. Our DFT code has no PAW file of Eu, Gd or Yb with 4f in the core, so VASP calculated these cells. The undoped ones are our DFT code's.", "check_against_measurements": "This method missed its check: for six elements, differences between mean shifts were 0.32 V off, where 0.25 was allowed and predicting no change gives 0.44. That supports a large change's direction, and not its size. The other quantities are unchecked. No measured shift was compared for Tc. No measured shift was compared for Yb.", "limits": "There is no silicon channel, gate metal or fixed charge, and the layer was put at the interface by hand. The potentials have no explicit long-range electrostatics. PET-MAD's energies favour large dipoles more than r²SCAN's do, so it probably exaggerates differences between layers. The slab's free faces can set its gap. The melt's height is fixed by an assumed volume for each oxide, which the added thickness mostly repeats.", "note": "This is one small glass. Its step scatters from glass to glass by 0.6 to 1.2 V, depending on the layer, so only the mean of many is a prediction. A state's shares are of its weight inside VASP's PAW spheres, and another division would give other shares.", "zero_of_the_shifts": "The blank only adds HfO₂ to HfO₂, which should shift nothing, yet its vacuum step lies 0.26 ± 0.05 V from that of the stack with no layer, for an unknown cause. So the zero of these shifts is unsure by about that much, and those from the blank were mostly more negative than the measured ones.", "r2SCAN": {"vacuum_step_hafnia_less_silica_eV": -0.717, "slab_gap_eV": 0.798, "highest_filled_state_shares": {"O": 0.95, "Si": 0.0, "Hf": 0.05, "Yb": 0.0, "Tc": 0.0}, "lowest_empty_state_shares": {"O": 0.36, "Si": 0.0, "Hf": 0.0, "Yb": 0.03, "Tc": 0.61}, "threshold_shift_V": -0.249, "largest_force_left_eV_per_angstrom": 0.116, "dopants": {"Tc": {"effective_coordination_number": 4.13, "oxygen_bond_angstrom": 1.74, "share_of_its_oxygens_on_Si": 0.17, "share_of_its_oxygens_on_Hf": 0.39}, "Yb": {"effective_coordination_number": 4.92, "oxygen_bond_angstrom": 2.19, "share_of_its_oxygens_on_Si": 0.57, "share_of_its_oxygens_on_Hf": 0.43}}, "Si_O_Si_bridges": 40, "oxygens_on_one_Si": 16, "O_O_bonds": 0}, "HSE06_on_that_structure": {"slab_gap_eV": 1.591}, "structure_from_the_learned_potentials": {"cell_angstrom": [10.5, 10.5, 31.0], "elements": "O Si Si Si O O O Si O O O O O O O Si O O Si Si O O Si O O Si O O Si O Si O Si O Si O O O Si O O O O O Si Si O O O Si O O O O Si O O Si O O O O O Si O Si O Si Si Si O O O O Hf O O O Hf Hf O Hf O Hf Hf O O Hf O O O O Hf O O O O Hf Hf O O O Hf O O Hf O O O O Hf O Hf Hf O O Hf Hf Hf O O O O O O O O O Hf O O Hf Hf Hf Hf O O O O Hf O O O O O O O O O Yb Yb O O O O O O O Tc Tc O O O O Tc O O Yb Yb Tc O O", "tags": "0001010110010101001110110111000101111000000100001001010101111010110001011212121111122222121211121222222211212221121212112122121111212212112221111111111111111111111111111111", "positions_angstrom": [[7.743, 0.365, 5.687], [9.655, 6.299, 8.306], [7.18, 1.645, 6.562], [8.544, 6.616, 11.281], [1.966, 5.513, 5.889], [2.969, 3.712, 9.932], [10.245, 7.582, 7.521], [2.182, 9.077, 13.209], [0.366, 9.96, 10.419], [6.762, 8.245, 5.493], [7.498, 1.3, 8.14], [0.299, 3.884, 13.757], [8.402, 5.485, 7.656], [5.77, 8.333, 11.547], [0.429, 5.288, 8.228], [2.193, 7.526, 16.935], [3.124, 0.401, 6.914], [3.268, 7.054, 7.652], [0.246, 5.389, 13.267], [3.136, 6.227, 13.272], [4.43, 6.16, 12.294], [9.973, 4.476, 5.936], [5.498, 6.749, 11.238], [2.971, 7.779, 13.825], [5.882, 6.712, 7.48], [10.48, 7.953, 14.848], [6.995, 6.059, 11.264], [7.25, 10.029, 10.215], [1.796, 0.036, 7.784], [5.55, 1.588, 6.363], [4.544, 6.226, 8.238], [2.493, 8.942, 11.58], [3.195, 3.532, 8.33], [9.198, 6.656, 9.797], [2.478, 2.6, 11.001], [0.899, 9.349, 20.118], [0.99, 8.345, 16.105], [1.057, 1.199, 8.678], [6.973, 10.341, 8.689], [4.412, 6.795, 5.354], [4.245, 4.676, 7.856], [9.366, 8.758, 5.502], [4.045, 2.17, 8.439], [5.843, 7.214, 15.043], [7.913, 9.271, 6.082], [8.308, 4.665, 6.258], [7.144, 5.593, 5.455], [2.264, 9.379, 8.829], [1.689, 5.865, 12.603], [2.872, 6.86, 6.074], [5.365, 10.351, 8.331], [4.795, 6.514, 9.796], [7.734, 9.245, 7.731], [2.823, 2.815, 12.505], [6.051, 6.814, 5.868], [8.975, 1.688, 9.982], [7.751, 3.126, 6.232], [7.131, 9.225, 11.635], [10.474, 6.379, 14.571], [2.467, 3.366, 18.133], [9.135, 8.75, 15.137], [1.903, 3.441, 7.318], [10.429, 1.101, 12.209], [0.908, 4.65, 6.795], [9.522, 5.753, 12.222], [2.211, 1.896, 17.374], [0.64, 10.018, 6.813], [0.274, 8.526, 6.321], [4.538, 0.976, 7.481], [2.032, 9.886, 10.377], [1.712, 7.989, 5.684], [8.416, 8.18, 11.776], [3.313, 5.661, 20.235], [2.143, 5.811, 23.825], [10.038, 2.216, 21.439], [10.116, 2.316, 23.619], [0.855, 5.821, 20.029], [2.144, 9.312, 23.828], [5.198, 2.341, 21.348], [4.9, 5.916, 21.417], [6.776, 4.049, 18.829], [1.989, 3.99, 20.116], [2.014, 5.947, 16.721], [3.609, 9.31, 25.226], [6.274, 0.568, 24.124], [7.389, 2.319, 23.826], [4.861, 5.817, 23.641], [6.274, 7.565, 24.124], [2.219, 2.597, 15.845], [4.904, 0.564, 25.598], [5.801, 0.343, 16.522], [7.72, 4.068, 25.642], [10.019, 9.364, 21.492], [5.914, 4.128, 21.925], [6.012, 1.58, 19.664], [7.386, 9.317, 23.829], [0.849, 7.563, 21.979], [3.609, 2.31, 25.226], [8.866, 2.316, 25.206], [10.158, 7.566, 25.573], [7.718, 0.568, 25.641], [10.115, 5.815, 23.618], [3.608, 5.811, 25.223], [4.861, 9.316, 23.642], [3.659, 8.157, 16.818], [9.472, 1.917, 16.713], [2.461, 7.56, 25.642], [1.612, 7.892, 18.394], [2.461, 4.061, 25.641], [4.905, 7.562, 25.599], [1.029, 0.561, 24.106], [8.88, 9.05, 19.44], [2.175, 7.558, 20.384], [1.029, 4.061, 24.104], [7.551, 2.44, 15.899], [2.461, 0.56, 25.646], [7.434, 7.615, 20.112], [8.866, 5.815, 25.206], [3.172, 4.461, 16.27], [0.81, 4.07, 21.987], [10.16, 4.062, 25.574], [8.873, 4.14, 21.129], [10.157, 0.565, 25.574], [4.905, 4.064, 25.6], [5.994, 6.301, 19.836], [4.862, 2.318, 23.643], [6.311, 9.37, 19.938], [8.653, 0.475, 17.723], [4.891, 9.172, 21.501], [4.754, 5.566, 17.079], [2.144, 2.309, 23.828], [10.018, 5.844, 21.473], [1.029, 7.562, 24.104], [8.865, 9.315, 25.206], [7.66, 0.443, 19.554], [7.388, 5.816, 23.827], [3.418, 5.171, 14.477], [2.335, 0.038, 13.788], [7.719, 7.565, 25.64], [6.274, 4.066, 24.124], [10.114, 9.315, 23.619], [3.267, 0.761, 17.677], [0.635, 0.586, 22.064], [5.664, 0.5, 22.057], [7.354, 10.258, 12.819], [5.522, 1.711, 14.111], [2.569, 0.937, 10.691], [4.871, 3.041, 16.415], [0.546, 8.721, 13.469], [0.115, 9.519, 18.178], [4.5, 9.631, 18.054], [6.302, 8.091, 17.697], [3.427, 2.904, 20.938], [7.448, 5.827, 16.685], [9.33, 3.817, 17.728], [3.641, 7.562, 21.866], [9.947, 1.256, 14.959], [0.833, 2.894, 10.707], [6.022, 6.717, 16.628], [5.915, 1.859, 15.72], [8.825, 7.543, 21.583], [0.72, 1.178, 17.514], [3.641, 9.105, 19.919], [6.2, 7.636, 21.942], [0.019, 1.309, 10.388], [8.605, 2.339, 19.702], [0.68, 2.507, 19.927], [1.404, 2.044, 13.871], [9.27, 10.229, 13.609], [8.38, 4.112, 19.209], [8.686, 5.903, 19.523], [8.704, 0.469, 21.285]]}, "structure_after_r2SCAN": {"cell_angstrom": [10.5, 10.5, 31.0], "elements": "O Si Si Si O O O Si O O O O O O O Si O O Si Si O O Si O O Si O O Si O Si O Si O Si O O O Si O O O O O Si Si O O O Si O O O O Si O O Si O O O O O Si O Si O Si Si Si O O O O Hf O O O Hf Hf O Hf O Hf Hf O O Hf O O O O Hf O O O O Hf Hf O O O Hf O O Hf O O O O Hf O Hf Hf O O Hf Hf Hf O O O O O O O O O Hf O O Hf Hf Hf Hf O O O O Hf O O O O O O O O O Yb Yb O O O O O O O Tc Tc O O O O Tc O O Yb Yb Tc O O", "tags": "0001010110010101001110110111000101111000000100001001010101111010110001011212121111122222121211121222222211212221121212112122121111212212112221111111111111111111111111111111", "positions_angstrom": [[7.743, 0.365, 5.687], [9.655, 6.299, 8.306], [7.18, 1.645, 6.562], [8.56, 6.596, 11.282], [1.966, 5.513, 5.889], [2.962, 3.706, 9.932], [10.245, 7.582, 7.521], [2.194, 9.032, 13.196], [0.383, 9.959, 10.413], [6.762, 8.245, 5.493], [7.498, 1.3, 8.14], [0.281, 3.81, 13.721], [8.402, 5.485, 7.656], [5.784, 8.307, 11.57], [0.429, 5.288, 8.228], [2.282, 7.606, 16.907], [3.124, 0.401, 6.914], [3.268, 7.054, 7.652], [0.264, 5.328, 13.252], [3.154, 6.178, 13.259], [4.446, 6.115, 12.278], [9.973, 4.476, 5.936], [5.511, 6.729, 11.236], [2.983, 7.734, 13.8], [5.882, 6.712, 7.48], [10.525, 7.891, 14.823], [7.009, 6.038, 11.25], [7.241, 9.998, 10.21], [1.796, 0.036, 7.784], [5.55, 1.588, 6.363], [4.544, 6.226, 8.238], [2.515, 8.916, 11.567], [3.195, 3.532, 8.33], [9.216, 6.65, 9.8], [2.498, 2.596, 11.007], [0.923, 9.492, 20.055], [1.06, 8.33, 16.029], [1.057, 1.199, 8.678], [6.973, 10.341, 8.689], [4.412, 6.795, 5.354], [4.245, 4.676, 7.856], [9.366, 8.758, 5.502], [4.045, 2.17, 8.439], [5.942, 7.405, 14.964], [7.913, 9.271, 6.082], [8.308, 4.665, 6.258], [7.144, 5.593, 5.455], [2.264, 9.379, 8.829], [1.711, 5.788, 12.591], [2.872, 6.86, 6.074], [5.365, 10.351, 8.331], [4.804, 6.517, 9.792], [7.734, 9.245, 7.731], [2.826, 2.806, 12.511], [6.051, 6.814, 5.868], [9.0, 1.633, 10.019], [7.751, 3.126, 6.232], [7.141, 9.207, 11.636], [10.533, 6.312, 14.566], [2.577, 3.457, 18.11], [9.168, 8.674, 15.108], [1.903, 3.441, 7.318], [10.419, 1.09, 12.218], [0.908, 4.65, 6.795], [9.537, 5.726, 12.221], [2.302, 1.986, 17.363], [0.64, 10.018, 6.813], [0.274, 8.526, 6.321], [4.538, 0.976, 7.481], [2.056, 9.867, 10.379], [1.712, 7.989, 5.684], [8.427, 8.159, 11.776], [3.356, 5.832, 20.179], [2.155, 5.996, 23.739], [10.077, 2.388, 21.373], [10.128, 2.501, 23.532], [0.895, 5.996, 19.972], [2.156, 9.497, 23.742], [5.238, 2.529, 21.298], [4.938, 6.093, 21.353], [6.894, 4.205, 18.709], [2.036, 4.165, 20.078], [2.174, 6.009, 16.775], [3.622, 9.495, 25.139], [6.286, 0.752, 24.037], [7.401, 2.504, 23.74], [4.874, 6.002, 23.555], [6.286, 7.75, 24.038], [2.31, 2.669, 15.827], [4.917, 0.749, 25.512], [5.962, 0.46, 16.605], [7.732, 4.252, 25.556], [10.041, 9.53, 21.425], [5.934, 4.315, 21.859], [6.093, 1.794, 19.621], [7.399, 9.502, 23.742], [0.872, 7.742, 21.91], [3.622, 2.495, 25.139], [8.878, 2.501, 25.12], [10.171, 7.751, 25.487], [7.73, 0.754, 25.555], [10.127, 6.0, 23.532], [3.62, 5.996, 25.137], [4.873, 9.501, 23.556], [3.738, 8.258, 16.776], [9.583, 2.027, 16.655], [2.474, 7.745, 25.556], [1.683, 8.036, 18.342], [2.474, 4.246, 25.555], [4.917, 7.747, 25.512], [1.042, 0.746, 24.02], [8.904, 9.227, 19.384], [2.218, 7.722, 20.336], [1.042, 4.246, 24.017], [7.68, 2.512, 15.781], [2.473, 0.745, 25.56], [7.443, 7.791, 20.026], [8.878, 6.0, 25.12], [3.307, 4.525, 16.298], [0.87, 4.25, 21.91], [10.172, 4.247, 25.488], [8.932, 4.341, 21.055], [10.169, 0.75, 25.488], [4.917, 4.249, 25.513], [6.07, 6.422, 19.792], [4.874, 2.502, 23.556], [6.32, 9.554, 19.835], [8.726, 0.671, 17.701], [4.913, 9.362, 21.433], [4.936, 5.656, 16.937], [2.156, 2.494, 23.741], [10.066, 6.026, 21.416], [1.041, 7.747, 24.017], [8.877, 9.5, 25.12], [7.692, 0.617, 19.506], [7.4, 6.001, 23.74], [3.455, 5.155, 14.478], [2.328, 0.0, 13.767], [7.732, 7.75, 25.554], [6.286, 4.251, 24.038], [10.127, 9.5, 23.532], [3.37, 0.852, 17.633], [0.66, 0.762, 21.972], [5.709, 0.676, 21.971], [7.389, 10.241, 12.816], [5.608, 1.662, 14.128], [2.535, 0.934, 10.696], [4.996, 3.108, 16.371], [0.56, 8.663, 13.426], [0.166, 9.633, 18.138], [4.598, 9.712, 18.012], [6.437, 8.132, 17.668], [3.469, 3.071, 20.87], [7.62, 5.965, 16.473], [9.438, 3.916, 17.641], [3.675, 7.74, 21.79], [10.045, 1.204, 14.961], [0.832, 2.88, 10.695], [6.186, 6.826, 16.507], [6.042, 1.921, 15.706], [8.853, 7.695, 21.474], [0.808, 1.279, 17.492], [3.672, 9.274, 19.859], [6.222, 7.837, 21.847], [0.051, 1.294, 10.426], [8.626, 2.527, 19.676], [0.689, 2.727, 19.847], [1.462, 2.009, 13.925], [9.292, 10.183, 13.626], [8.493, 4.277, 19.114], [8.726, 6.06, 19.388], [8.744, 0.636, 21.213]]}, "run_times": ["melt and quench of 2 cells with the learned potential PET-MAD, 64 runs (172 atoms): 3,918 to 6,129 s each on 4 vCPUs (AMD EPYC).", "r²SCAN relaxation in VASP, 125 runs (172 atoms): 1,512 to 23,569 s each on 16 vCPUs (AMD EPYC, Intel Xeon).", "HSE06 single point in VASP, 4 runs (172 atoms): 1,584 to 2,868 s each on 16 vCPUs (AMD EPYC).", "r²SCAN relaxation in VASP, with no result as it passed its time limit, 2 runs: 24,004 s each on 16 vCPUs (AMD EPYC)."]}